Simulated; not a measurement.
{"formula": "Sr2PdGe2", "space_group": "C2/m", "property": "relaxed structure and formation energy", "method": {"name": "r²SCAN", "program": "dft", "known_error": "On alloys and other crystals with few anions or none in our tests, it missed measured formation enthalpies by 0.05 eV per atom and volumes by 1.5% on average. Its competing phases and elements may have used any of our builds. Put on one zero, their energies agreed within 0.13 meV per atom in nine of ten, but about one magnetic run in fifty ended in another state."}, "notes": ["A learned potential took the relaxation's first steps, and DFT finished it. No distortion of lower symmetry was looked for, except any that an order of spins or orbitals brings, so the crystal may be unstable against one.", "The hull is built from a list of measured and predicted phases of these elements, in the same method. Most of those were relaxed by a learned potential and then loosely by DFT, which in a few left the potential's cell as it was.", "In our tests the cohesive energies of 22 transition metals missed by 0.4 eV per atom on average, and a compound carries its elements' errors in proportion.", "The states at the Fermi level are averaged over about 0.1 eV.", "A label such as Sr1 counts that element's sites, in the structure's order.", "The formation energy is relative to fcc Sr (ferromagnetic in r²SCAN, unlike the real metal; the moments lower that metal by about 8 meV per Sr atom), fcc Pd (ferromagnetic in r²SCAN, unlike the real metal; the moments lower that metal by about 10 meV per Pd atom) and diamond Ge.", "Our list of phases has no other structure of this formula, so none was compared."], "caution": "Some of these results are doubtful; see the notes after them.", "values": {"formation_energy_eV_per_atom": -0.734, "energy_above_hull_meV_per_atom": 33, "cohesive_energy_eV_per_atom": 3.82, "band_gap_eV": 0.0, "states_at_fermi_level_per_eV_per_atom": 0.5, "unenhanced_sommerfeld_coefficient_mJ_per_K2_per_mol_of_atoms": 1.18, "density_g_per_cm3": 5.47, "volume_Å3_per_atom": 25.91, "magnetic_order": "none", "dimensions_of_bonding": 3, "is_polar": false, "nearest_neighbours_Å": {"Ge–Ge": 2.43, "Pd–Ge": 2.55, "Sr–Ge": 3.18}, "neighbours": {"Sr1": "7 Ge at 3.26 to 3.48 Å and 4 Pd (3 at 3.33 and 1 at 3.37 Å)", "Sr2": "6 Ge at 3.18 to 3.44 Å, 2 Pd at 3.20 Å and 3 Sr (2 at 3.91 and 1 at 3.93 Å)", "Pd": "3 Ge (2 at 2.55 and 1 at 2.60 Å) and 6 Sr (2 at 3.20, 3 at 3.33 and 1 at 3.37 Å)", "Ge1": "1 Ge at 2.43 Å, 2 Pd at 2.55 Å and 6 Sr at 3.18 to 3.48 Å", "Ge2": "1 Ge at 2.60 Å, 1 Pd at 2.60 Å (Ge–Ge–Pd 113°) and 7 Sr at 3.22 to 3.44 Å"}, "lowest_mixture_of_other_formulas": [{"formula": "SrPdGe", "space_group": "P2_1/c", "share_of_atoms": 0.6, "formation_energy_eV_per_atom": -0.797, "structure_is_from": "Alexandria"}, {"formula": "SrGe", "space_group": "Cmcm", "share_of_atoms": 0.4, "formation_energy_eV_per_atom": -0.721, "structure_is_from": "the Materials Project"}], "energy_above_that_mixture_meV_per_atom": 33}, "structure": {"cell": {"a": 11.534, "b": 4.453, "c": 12.025, "beta": 122.94}, "sites": [["Sr", "4i", 0.0605, 0, 0.3483], ["Sr", "4i", 0.2029, 0, 0.1034], ["Pd", "4i", 0.2437, 0, 0.682], ["Ge", "4i", 0.3765, 0, 0.4183], ["Ge", "4i", 0.5047, 0, 0.1104]], "relaxed_in": "r²SCAN", "before_relaxation": {"source": "a calculated one from the Open Quantum Materials Database", "space_group": "C2/m", "cell": {"a": 11.122, "b": 4.627, "c": 11.145, "beta": 118.99}, "sites": [["Sr", "4i", 0.0084, 0, 0.3268], ["Sr", "4i", 0.1914, 0, 0.1127], ["Pd", "4i", 0.2712, 0, 0.6445], ["Ge", "4i", 0.3581, 0, 0.4451], ["Ge", "4i", 0.4895, 0, 0.1118]]}}, "notes_on_the_results": {"notes": ["The crystal's relaxation moved far from the starting structure.", "The relaxed crystal is itself among the listed phases, one from Alexandria.", "No lower state came from starting with parallel or opposed spins."]}, "run_times": {"relaxation_and_ground_state": ["The learned potential PET-MAD, first guess at the structure, which DFT may not use (10 atoms): 14 s on 4 vCPUs (AMD EPYC).", "r²SCAN single point, 3 runs (10 atoms): from 18 s (128 k-points, light settings) to 27 s (192 k-points, light settings) on 4 vCPUs (Intel Xeon), summing to 68 s.", "r²SCAN single point, 8 runs: from 13 s (10 atoms, 128 k-points, spin-polarised, light settings) to 2.0 min (20 atoms, 96 k-points, spin-polarised, light settings) on 16 vCPUs (Intel Xeon), summing to 4.3 min.", "r²SCAN relaxation, 2 runs (10 atoms): 22 s (180 k-points, 4 steps) and 30 s (192 k-points, 10 steps) on 16 vCPUs (Intel Xeon).", "r²SCAN single point with band energies (10 atoms, 200 k-points, bands at 278 k-points): 19 s on 16 vCPUs (Intel Xeon).", "Together these used 93 vCPU-minutes."]}}